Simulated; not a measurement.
{"property": "formation energy and charge levels of a defect in a 2D semiconductor or insulator", "host": "monolayer GaS (GaSe type)", "formula": "GaS", "defect": "Br on a site of S", "symbol": "Br_S", "series": ["Atoms on a site of S, in monolayer GaS, with what is put in changing", "Monolayers with Br on the site of an anion, with the host changing"], "method": "Plane-wave PAW DFT in our DFT code, on a free-standing monolayer that repeats only in its plane, with no symmetry and no vibrations. r²SCAN+rVV10 made 68 rough relaxations in a cell of 48 sites at one k-point, from different sites, remade bonds, random moves and net spins, and from the lowest neutral shapes among 120 relaxations in the learned potential PET-MAD and in another. r²SCAN+rVV10 relaxed the lowest few at each charge in the main cell of 144 sites at Γ, and HSE06, which has no dispersion here, relaxed the lowest few of those, and each charge's shape at the next. r²SCAN+rVV10 also tried HSE06's lowest. rev-vdW-DF2 relaxed only r²SCAN+rVV10's lowest, or failing that HSE06's. Each of these three functionals has its own lattice, which is held. Forces were brought under 0.025 eV/Å. The charges from −2 to +2 were tried. The screened hybrid is a single point on HSE06's structure. It is r²SCAN with a share of exact exchange that follows the sheet's calculated screening, from 15% at short range to 100% at long range. Spin–orbit coupling is only in the values that name it, which are single points with any moment along the normal. Each listed charge's lowest state in the main cell was tested by our DFT code's search for lower electronic states. A charged cell is corrected to a lone defect by our own form of the dielectric-slab correction (after Komsa and others, Phys. Rev. X 4, 031044), with r²SCAN+rVV10's static polarisabilities and the far atoms' potentials.", "lab_check_and_known_error": "This kind missed its lab check for levels, sites and ionisation energies, and passed it for the type of doping. The levels were measured by tunnelling in Mo and W dichalcogenides on substrates, while these sheets are free, and are themselves uncertain by 0.1 to 0.35 eV. With spin–orbit shifts added, HSE06's one-electron levels missed 21 measured depths by 0.30 eV on average (14% of the gap, against a mark of 10%), mostly by being shallower, and ordered 87% of clearly different pairs rightly. Its charge transition levels missed 12 by 0.29 eV (15%), the screened hybrid's by 0.27 (14%), and both ordered only 55% rightly. HSE06 had the measured type of doping in 24 of 26 cases, and the site, shape or spin in 10 of 14, some of them measured on thicker crystals, and two hosts' ionisation energies missed by 3% on average. Before doubtful measurements were set aside those were 25 of 29, 10 of 15 and, for three hosts, 6%. No formation energy was checked against a measurement. In r²SCAN+rVV10, and mostly in Mo and W dichalcogenides, a cell about twice as large moved formation energies and levels by 0.02 eV on average (under 1% of the mean energy or gap), though a shallow carrier's can move by 0.2. In that functional VASP repeated 49 formation energies to 0.02 eV on average (0.7% of their mean size), and 99 levels to under 0.01 eV (0.3% of the gap). In 59 cases from across this kind, a search with three times the starts found an HSE06 state that was over 0.1 eV lower (4% of a typical gap) at 10 of 195 charges, by up to 0.85 eV, though at none in a Mo or W dichalcogenide.", "definitions": "A defect counts as named while its guests stay near their sites and no other atom leaves its own by most of a bond. Other defects of the same atoms, such as swaps, weren't searched in full. Charge transition levels are thermodynamic, between the lowest shapes and spins found at each charge, and include the weakly screened energy of charging a sheet in vacuum. Of the band gaps, only the screened hybrid's and G₀W₀'s have that energy too, so a level just beyond another method's edge (a negative depth) can be inside a free sheet's gap. The screened hybrid's depths can be a few tenths of an eV too large, as its gap is mostly wider than G₀W₀'s and lacks spin–orbit coupling. A substrate or a dielectric would narrow the gap, and make donors and acceptors shallower. A carrier spreads over the cell if its mean weight on the outer half of the atoms is over 60% of that on all. A charge that is only such a carrier isn't counted, and a method that doesn't hold a charge has no value for its levels. A defect that is positive at mid-gap acts as a donor, and one that is negative as an acceptor, while a neutral one may still be a deep trap. There two charges are given where a level lies within 0.1 eV, and a neutral defect's spread carrier counts as given up. The screening length is 2π times the in-plane polarisability. One-electron levels are Kohn–Sham eigenvalues above that method's valence band, aligned by the far atoms with no charge correction. They're among the ten bands on either side of the last filled one, less those that spread over the cell. Without spin or spin–orbit coupling each holds two electrons. HSE06's solid reservoirs have r²SCAN+rVV10's cells, which are scaled to its own minimum unless they hold layers, chains or molecules. In a limit that is rich in one of the host's elements, the monolayer sets the other's, and no further compound is considered. A method in which the monolayer is unstable against its elements has no such limits. Heights count from the bent sheet, and nearest atoms are in Å from the defect's middle, with z along the normal. Moments are Hirshfeld's. A small v is a vacancy.", "notes": ["At the charge +2, r²SCAN+rVV10 didn't hold a further hole at the defect.", "In r²SCAN+rVV10 the level to the charge -2 lies well inside the conduction band, and isn't listed."], "host_values": {"lattice_constants_Å": {"HSE06": [3.598], "r²SCAN+rVV10": [3.577], "rev-vdW-DF2": [3.61]}, "bonds_in_HSE06_Å": {"Ga–S": [2.33], "Ga–Ga": [2.46]}, "band_gap_eV": {"HSE06": 3.24, "screened hybrid": 4.29, "r²SCAN+rVV10": 2.81, "rev-vdW-DF2": 2.43, "r²SCAN+rVV10 with spin–orbit coupling": 2.8, "G₀W₀ from r²SCAN, on HSE06's structure": 4.25}, "valence_band_from_the_vacuum_eV": {"HSE06": -6.78, "screened hybrid": -7.34, "r²SCAN+rVV10": -6.49, "rev-vdW-DF2": -6.45, "r²SCAN+rVV10 with spin–orbit coupling": -6.49}, "static_screening_length_in_r²SCAN+rVV10_Å": 32.8, "carriers_trapped_by_the_perfect_sheet": {"about": "In the same cells and methods, the sheet with no defect was searched for a pair of holes or of electrons that traps itself, from joined atoms and broken bonds, and in HSE06 for a single carrier, from a few distortions. A positive depth means that they are lower trapped than in the band, and a negative one that the state is metastable. No barrier to trapping was calculated, and none of this was checked against a measurement.", "states": [{"carriers": "two electrons", "structure_in_HSE06": "Of the host's atoms, these have drawn together: Ga–Ga from 4.36 to 2.71 Å. Of the host's atoms, these have drawn apart: Ga–S from 2.33 to 3.26 Å and Ga–S from 2.33 to 3.27 Å.", "transition": "(0/-2)", "below_the_conduction_band_eV": {"HSE06": -0.64, "screened hybrid": -0.13, "r²SCAN+rVV10": -0.77}}, {"carriers": "a hole", "structure_in_HSE06": "No bond is made or broken. The largest moment is 0.12 μB, on Ga.", "transition": "(+1/0)", "above_the_valence_band_eV": {"HSE06": -0.27, "screened hybrid": 0.25}}, {"carriers": "two holes", "structure_in_HSE06": "Of the host's atoms, these have drawn apart: Ga–Ga from 2.46 to 4.32 Å.", "transition": "(+2/0)", "above_the_valence_band_eV": {"HSE06": -0.43, "screened hybrid": 0.01, "r²SCAN+rVV10": -0.83}}]}, "formation_energy_eV_per_formula_unit": {"HSE06": -1.55, "r²SCAN+rVV10": -1.46, "rev-vdW-DF2": -1.28}}, "formation_energy_when_neutral_eV": {"from solid Br (Cmce) and α-S": {"HSE06": 1.78, "r²SCAN+rVV10": 1.82, "rev-vdW-DF2": 1.68}, "on the two limits": "They are lower bounds, since a guest's own compounds with the host's elements may form first, which can raise them by several eV.", "Ga-rich, with Br from solid Br (Cmce)": {"HSE06": 0.23, "r²SCAN+rVV10": 0.35, "rev-vdW-DF2": 0.41}, "S-rich, with Br from solid Br (Cmce)": {"HSE06": 1.78, "r²SCAN+rVV10": 1.82, "rev-vdW-DF2": 1.68}}, "charge_with_the_Fermi_level_at_mid_gap": {"HSE06": "+1", "screened hybrid": "+1", "r²SCAN+rVV10": "+1", "rev-vdW-DF2": "+1"}, "charges_stable_within_the_gap": {"HSE06": [1, 0, -1], "screened hybrid": [1, 0, -1]}, "charge_transition_levels": [{"transition": "(+1/0)", "from_the_vacuum_eV": {"HSE06": -4.57, "screened hybrid": -4.63, "r²SCAN+rVV10": -4.62, "rev-vdW-DF2": -4.74, "r²SCAN+rVV10 with spin–orbit coupling": -4.62}, "above_the_valence_band_eV": {"HSE06": 2.2, "screened hybrid": 2.7, "r²SCAN+rVV10": 1.87, "rev-vdW-DF2": 1.7, "r²SCAN+rVV10 with spin–orbit coupling": 1.87}, "below_the_conduction_band_eV": {"HSE06": 1.03, "screened hybrid": 1.59, "r²SCAN+rVV10": 0.93, "rev-vdW-DF2": 0.73, "r²SCAN+rVV10 with spin–orbit coupling": 0.93}}, {"transition": "(0/-1)", "from_the_vacuum_eV": {"HSE06": -4.37, "screened hybrid": -4.31, "r²SCAN+rVV10": -4.4, "rev-vdW-DF2": -4.7, "r²SCAN+rVV10 with spin–orbit coupling": -4.4}, "above_the_valence_band_eV": {"HSE06": 2.4, "screened hybrid": 3.03, "r²SCAN+rVV10": 2.1, "rev-vdW-DF2": 1.74, "r²SCAN+rVV10 with spin–orbit coupling": 2.09}, "below_the_conduction_band_eV": {"HSE06": 0.84, "screened hybrid": 1.27, "r²SCAN+rVV10": 0.71, "rev-vdW-DF2": 0.68, "r²SCAN+rVV10 with spin–orbit coupling": 0.71}}], "agreement_of_the_methods": "HSE06, r²SCAN+rVV10 and rev-vdW-DF2 agree on the sign of the formation energy from the elements, and span 0.14 eV, or 8% of the largest. HSE06, screened hybrid, r²SCAN+rVV10 and rev-vdW-DF2 agree on its charge at mid-gap. From the vacuum, the 4 functionals' (+1/0) levels span 0.17 eV, or 5% of HSE06's gap. From the vacuum, the 4 functionals' (0/-1) levels span 0.39 eV, or 12% of HSE06's gap.", "states": [{"charge": 1, "method": "HSE06", "net_spin_μB": 0, "structure": "One Br lies 0.10 Å outwards from a site of S, with 3 Ga at 2.61 Å.", "Bader_charges_e": ["Br -0.52"], "one_electron_levels_in_the_gap_eV": {"HSE06": ["2.91: empty, 63% on Ga, 31% on S, 6% on Br"], "r²SCAN+rVV10 with spin–orbit coupling": ["2.46 (×2): empty", "2.76 (×4): empty"]}, "charge_correction_eV": 0.79, "nearest_atoms": ["Br 0.00 0.00 2.38", "Ga 2.00 1.15 1.16", "Ga 0.00 -2.31 1.16", "Ga -2.00 1.16 1.16", "S -1.81 3.14 2.30", "S 1.81 -3.14 2.30", "S 3.62 0.00 2.30", "S 1.81 3.14 2.30", "S -1.81 -3.14 2.30", "S -3.62 0.00 2.30"]}, {"charge": 0, "method": "HSE06", "net_spin_μB": 1, "structure": "One Br lies 0.17 Å outwards and 0.08 Å sideways from a site of S, with 2 Ga at 2.51 Å. From it, that site's other neighbours are 1 Ga at 3.30 Å.", "largest_moments_μB": ["Ga 0.28", "Ga 0.09", "Ga 0.06", "Ga 0.06", "S 0.06"], "Bader_charges_e": ["Br -0.53"], "one_electron_levels_in_the_gap_eV": {"HSE06": ["1.94: up, filled, 66% on Ga, 32% on S", "2.92: down, empty, 64% on Ga, 34% on S"], "r²SCAN+rVV10 with spin–orbit coupling": ["1.74: filled", "2.46: empty", "2.75: empty"]}, "nearest_atoms": ["Br 0.00 0.00 2.45", "Ga 1.85 1.13 1.20", "Ga -0.06 -2.17 1.20", "Ga -2.54 1.47 0.94", "S 3.57 0.04 2.29", "S 1.75 -3.11 2.29", "S 1.73 3.17 2.29", "S -1.88 -3.09 2.29", "S -3.70 0.02 2.34", "S -1.87 3.19 2.34"], "next_states_found": [{"higher_by_eV": {"HSE06": 0.08}, "net_spin_μB": 1, "structure": "One Br lies 0.57 Å outwards and 0.35 Å sideways from a site of S, with 2 Ga at 2.54 Å. From it, that site's other neighbours are 1 Ga at 3.11 Å."}]}, {"charge": -1, "method": "HSE06", "net_spin_μB": 0, "structure": "One Br lies 1.27 Å outwards and 0.72 Å sideways from a site of S, with 1 Ga at 2.41 Å. From it, that site's other neighbours are 2 Ga at 3.33 Å. Of the host's atoms, these have drawn together: Ga–Ga from 3.60 to 2.66 Å.", "Bader_charges_e": ["Br -0.57"], "one_electron_levels_in_the_gap_eV": {"HSE06": ["0.08: filled, 63% on S, 36% on Ga", "0.19: filled, 63% on S, 35% on Ga", "1.19: filled, 59% on Ga, 31% on S, 10% on Br"], "r²SCAN+rVV10 with spin–orbit coupling": ["0.08 (×2): filled", "0.20 (×2): filled", "1.11 (×2): filled"]}, "charge_correction_eV": 0.8, "nearest_atoms": ["Br 0.31 0.18 3.63", "Ga -0.62 -1.89 1.19", "Ga -1.95 0.42 1.19", "Ga 1.49 0.86 1.64", "S 1.31 -3.10 2.25", "S -2.03 2.69 2.25", "S 3.46 -0.17 2.36", "S 1.58 3.08 2.36"], "next_states_found": [{"higher_by_eV": {"HSE06": 0.45}, "net_spin_μB": 0, "structure": "One Ga lies 0.45 Å inwards and 1.10 Å sideways from a site of Ga, with 3 Ga at 2.41 and 2.79 (×2) Å and 2 S at 2.43 Å. One Br lies 0.21 Å outwards and 0.10 Å sideways from a site of S, with 2 Ga at 2.49 Å. Those two sites are 2.34 Å apart."}]}], "lowest_neutral_shapes_of_the_search": [{"method": "r²SCAN+rVV10, roughly, in the small cell", "above_the_lowest_eV": 0.0, "net_spin_μB": 1, "structure": "One Br lies 0.17 Å outwards from a site of S, with 2 Ga at 2.50 Å. From it, that site's other neighbours are 1 Ga at 3.25 Å."}, {"method": "r²SCAN+rVV10, roughly, in the small cell", "above_the_lowest_eV": 0.09, "net_spin_μB": 1, "structure": "One Br lies 0.59 Å outwards and 0.34 Å sideways from a site of S, with 2 Ga at 2.54 Å. From it, that site's other neighbours are 1 Ga at 3.06 Å."}, {"method": "r²SCAN+rVV10, roughly, in the small cell", "above_the_lowest_eV": 1.73, "net_spin_μB": 1, "structure": "One Ga lies 1.82 Å outwards and 0.30 Å sideways from a site of Ga, with 2 S at 2.29 Å and 1 Br at 2.60 Å. From it, that site's other neighbours are 1 Ga at 3.80 Å. One Br lies 0.22 Å outwards and 0.17 Å sideways from a site of S, with 3 Ga at 2.60 Å. Those two sites are 2.32 Å apart."}], "run_times": ["r²SCAN+rVV10 single point in our DFT code (48 atoms): 14 s on 4 vCPUs (AMD EPYC).", "r²SCAN+rVV10 rough relaxations of the search, up to eight in turn, in our DFT code, 15 runs (48 atoms): 87 to 2,679 s each on 4 vCPUs (AMD EPYC, Intel Xeon).", "relaxations with a learned potential, and not DFT (48 atoms): 11 s on one shared H100.", "relaxations with the learned potential PET-MAD, and not DFT (48 atoms): 127 s on 16 vCPUs (AMD EPYC).", "r²SCAN+rVV10 single point in our DFT code, 5 runs (144 atoms): 38 to 232 s each on 16 vCPUs (AMD EPYC, Intel Xeon).", "r²SCAN+rVV10 relaxation in our DFT code, 9 runs (144 atoms): 51 to 919 s each on 16 vCPUs (AMD EPYC, Intel Xeon).", "HSE06 single point in our DFT code (144 atoms): 14 s on one H200.", "HSE06 relaxation in our DFT code, 8 runs (144 atoms): 13 to 29 s each on one H100.", "HSE06 search for a lower electronic state in our DFT code, 4 runs (144 atoms): 31 to 37 s each on one H100.", "r²SCAN+rVV10 search for a lower electronic state in our DFT code, 4 runs (144 atoms): 341 to 598 s each on 16 vCPUs (Intel Xeon).", "screened hybrid single point in our DFT code (144 atoms): 35 s on one H200.", "screened hybrid single point with a search for a lower electronic state in our DFT code, 3 runs (144 atoms): 48 to 94 s each on one H100.", "rev-vdW-DF2 single point in our DFT code (144 atoms): 43 s on 16 vCPUs (AMD EPYC).", "rev-vdW-DF2 relaxation with a search for a lower electronic state in our DFT code, 3 runs (144 atoms): 178 to 539 s each on 16 vCPUs (Intel Xeon).", "r²SCAN+rVV10 spin–orbit single point in our DFT code (144 atoms): 12 s on one H200.", "r²SCAN+rVV10 spin–orbit single point with a search for a lower electronic state in our DFT code, 3 runs (144 atoms): 13 to 34 s each on one H100."]}